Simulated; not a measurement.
{"formula": "Ca2(Se2O5)(SeO3)", "space_group": "P-1", "property": "point defect", "of": {"defect": "Li on Ca's site", "site": ["Ca", "2i", 0.2079, 0.3392, 0.0381]}, "method": {"name": "HSE06 supercell at one k-point, with the atoms held where r²SCAN left them after a search in PBEsol, and corrected for its size", "program": "VASP 6.6.1, with our DFT code for the band gap and the permittivities, and pydefect 0.10.1 for the correction", "known_error": "Only two deep acceptors' levels were checked, which were 0.06 and 0.13 eV deeper than measured; it binds localised holes less deeply than our study in r²SCAN, by up to 2 eV in the widest gaps."}, "notes": ["Charges from +1 to −1 were calculated, in a supercell of 78 atoms whose images lie 10.5 Å apart. There, at one mean-value k-point, away from Γ, VASP relaxed eleven defect structures with PBEsol, and then, with r²SCAN, the best at each charge that the defect held. A relaxation stops, often at its first step in the second functional, once it is predicted to gain under 4 meV more in the first or 8 meV in the second, and that gain is counted. One that runs out of steps may have up to 50 meV left. The size correction (after Kumagai and Oba) uses a static permittivity of 6.0 to 11.7 by axis. Of two sites it is on the one that is lowest at a charge of −1, by 0.01 eV in PBEsol. Its other charges were started only there, and on another site its levels may differ.", "This Li has no valence electron left to give once the defect's charge is −1, so at +1 the further holes are on the host's atoms. Only the nearest neighbours are listed, so longer bonds may be left out.", "The remaining notes are on the crystal's structure and ground state.", "The gap in r²SCAN is typically 20 to 30% too narrow, by our tests."], "caution": "Some of these results are doubtful; see the notes after them.", "values": {"host_band_gap_eV": 4.92, "stable_charges": [1, -1], "transition_levels": [{"charges": "+1/-1", "above_valence_band_eV": 0.99, "below_conduction_band_eV": 3.94}]}, "structure": {"cell": {"a": 5.521, "b": 8.255, "c": 8.725, "alpha": 92.8, "beta": 95.91, "gamma": 97.33}, "sites": [["Ca", "2i", 0.2079, 0.3392, 0.0381], ["Ca", "2i", 0.258, 0.5442, 0.6525], ["Se", "2i", 0.225, 0.1774, 0.4207], ["Se", "2i", 0.2734, 0.9435, 0.8177], ["Se", "2i", 0.3242, 0.6899, 0.2396], ["O", "2i", 0.0054, 0.0222, 0.3112], ["O", "2i", 0.0484, 0.3147, 0.4782], ["O", "2i", 0.0484, 0.5733, 0.1788], ["O", "2i", 0.1819, 0.7547, 0.8702], ["O", "2i", 0.2486, 0.0731, 0.9628], ["O", "2i", 0.3674, 0.2668, 0.2798], ["O", "2i", 0.4114, 0.6267, 0.4159], ["O", "2i", 0.4903, 0.4178, 0.86]], "relaxed_in": "r²SCAN", "starting_structure": "a calculated one from the Materials Project"}, "ground_state": {"method": "r²SCAN", "program": "our DFT code", "energy_above_hull_meV_per_atom": 0, "magnetic_order": "none"}, "notes_on_the_results": {"notes": ["VASP then ran HSE06 on four of the defect's structures and on the perfect cell, with the atoms held. Those are the states that were stable in r²SCAN or might become so, and the hybrid hasn't tested any other charge. The valence-band top is the perfect cell's highest level, moved by r²SCAN's step from its k-point to the true top, and the gap of 4.9 eV is HSE06's by our DFT code.", "As the Fermi level rises through the gap, the defect's charge goes from +1 to −1. (+1/−1) lies 0.99 eV above the valence-band top and 3.94 eV below the conduction-band bottom. It takes more than one electron at once (negative U), and there the charge 0 lies 0.19 eV higher.", "Counting from the valence-band top, the study from r²SCAN's energies, in the same gap, has (+1/0) unsettled at 0.39 eV; (0/−1) at 1.44 eV. That study's energy at a charge of 0 isn't plain r²SCAN's, whose self-interaction tends to spread a carrier. The trapped hole's energy is taken from its orbital, as calculated in the same structure without that carrier.", "At a charge of −1, it has 4 O at 2.06 to 2.23 Å, where Ca had 7 O at 2.31 to 2.54 Å (of which 3 O are now 3.02 to 3.10 Å away), and lies 0.6 Å off the site. At a charge of +1, it has 5 O at 2.08 to 2.58 Å, where Ca had 7 O at 2.31 to 2.54 Å (of which 2 O are now 2.66 to 2.88 Å away), and lies 0.4 Å off the site, and 2 O atoms have moved 0.8 Å off their sites, and two O have formed a bond of 1.47 Å.", "At a charge of +1, HSE06 leaves a force of 0.7 eV/Å, net of any in the perfect cell, on an atom, so that state might gain up to some tenths of an eV by relaxing. With self-interaction taken out, the study in r²SCAN traps a hole 1.44 eV from the valence-band top, at a charge of 0. Methods can differ by half an eV or more on such a carrier, even on one structure.", "HSE06 often makes so wide a gap too narrow, by a few tenths of an eV or, in the widest, by over 2 eV, so levels may lie further from one edge or both than is given, and one just inside the true gap may be missed."]}, "run_times": {"this_property": ["Our DFT code, r²SCAN single point (26 atoms, 24 k-points): 18 s on 4 vCPUs (AMD EPYC).", "Our DFT code, HSE06 single point with band energies (26 atoms, 18 k-points, bands at 2 k-points): 3.3 min on 16 vCPUs (AMD EPYC).", "Our DFT code, r²SCAN single point with band energies (26 atoms, 64 k-points, bands at 4 k-points): 13 s on 16 vCPUs (AMD EPYC).", "Our DFT code, r²SCAN DFPT Γ-point phonons, permittivity and Born charges with their ground state (26 atoms, 24 k-points, further k-points of its own for the field's response): 90 s on 16 vCPUs (AMD EPYC).", "pydefect, finite-size charge corrections, 25 runs: 2 to 4 s each on 4 vCPUs (AMD EPYC), summing to 68 s.", "Its runs, timed or not, include those on the perfect crystal, and the semilocal search for the defect's structures."]}}